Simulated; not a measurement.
{"material": "Hf2CuSi4", "space_group": "Cmcm (63)", "method": "Plane-wave PAW DFT in our DFT code, on a perfect, fully ordered crystal, which may really be disordered, or stable only at another pressure or temperature. The main method, r²SCAN, relaxed it at 0 K within its space group, and searched its primitive cell for a lower electronic or magnetic state. Its Fermi surface is in r²SCAN, PBEsol, LAK (the meta-GGA of Lebeda, Aschebrock and Kümmel), HSE06 and r²SCAN with spin–orbit coupling, all from that structure and any moments, with no further search. Spin–orbit coupling is left out unless it's named. The interpolated bands were cut into sheets at a row of energies, for a thermal mean at 295 K, and Chambers's formula was summed over the electrons' semiclassical orbits on them, without magnetic breakdown. Except in any section on phonons, the scattering isn't calculated. Every state is assumed to have either the same mean free path λ or the same relaxation time, whose size then cancels from the weak-field Hall coefficient. In r²SCAN, PBEsol, LAK, HSE06 and r²SCAN with spin–orbit coupling the sheets are the program's coarser ones, since the run with the usual ones failed. The Hall tensors for assumed scattering in r²SCAN, PBEsol, LAK, HSE06 and r²SCAN with spin–orbit coupling, at 295 K, and any bands' parts of them, come instead from further runs, in which our own code summed the weak-field limit of Chambers's formula over the sheets' triangles, with no orbits. Those sheets were cut at the usual accuracy, though in PBEsol, LAK, HSE06 and r²SCAN with spin–orbit coupling without the program's optional refinement.", "definitions": "The Hall tensor R is that of E = (R B) × J, and is negative for electrons. Its mean is a third of its trace. The Hall density is 1/|eR|, from that mean, and counts the carriers only for a single round pocket. ρλ is the resistivity times an equal path, and its mean is that of the mean conductivity. The Hall mobility is the size of the mean R over the mean resistivity, so in an anisotropic metal it mixes directions. It's left out where the anisotropy is extreme, or puts it above the mobility for every choice of axes. The ballistic conductance is per area of the named plane. x lies along a, y in the plane of a and b, and z at right angles to both.", "tests": "Our tests, as shares of a Hall tensor's largest component (or of 0.5e-10 m³/C, if that is more), for assumed scattering: in the main method, finer meshes and sheets moved about 4,000 metals' tensors at 0 K by a median 0.3%, about one in 100 by over 10%, and the worst by 56%. Our own sum over the triangles stands in for the orbits where the usual sheets failed, where ρλ differs over tenfold between directions, or where the tensors at 0 and 295 K lie very far apart. In PBEsol, VASP with BoltzTraP2 repeated 131 cells of up to 8 atoms within a median 2.5% for equal paths and 5% for equal times, though a tenth were over about 20% off, and the worst 73%. The finer settings moved the mean transverse magnetoresistance at 100 T nm by a median 0.3% of itself and up to 20%, where it's over 0.001%. HSE06's k-mesh is twice as coarse as the others', and neither it nor the phonons' meshes were tested.", "lab_check": "Our Hall coefficients missed their lab check, which was fixed beforehand for equal paths. In 15 nonmagnetic compounds at room temperature, two of them silicides and none an aluminide, the main method's differed from the measured ones by a median 59%, with one sign wrong, and 5 of 14 elements' signs were wrong too. For equal times the compounds' differed by 57%, with no sign wrong. With the phonons' own scattering they differed by 39%, with no sign wrong, in the 14 that gave a value. Most of the measurements are of films or were read off figures, and three doubtful ones were left out. Other studies of three of our worst misses, which we looked for only afterwards, differ from those used by up to tenfold and lie nearer to ours, so these figures may overstate our errors up to twofold.", "doubts": ["Some of these results are doubtful; see the notes after them."], "with_the_phonons'_scattering": "Its phonons weren't calculated, so its stability is unchecked too.", "Hall_coefficient_at_295_K_for_assumed_scattering_1e-10_m3_C": {"r²SCAN": {"equal_mean_free_paths": {"field along a": 9.61, "field along b": 0.191, "field along c": 7.5, "mean": 5.77}, "equal_relaxation_times": {"field along a": 7.91, "field along b": -1.26, "field along c": 7.8, "mean": 4.82}}, "PBEsol": {"equal_mean_free_paths": {"field along a": 10.0, "field along b": 0.098, "field along c": 6.88, "mean": 5.66}, "equal_relaxation_times": {"field along a": 7.86, "field along b": -1.5, "field along c": 7.01, "mean": 4.46}}, "LAK": {"equal_mean_free_paths": {"field along a": 9.94, "field along b": 0.055, "field along c": 8.43, "mean": 6.14}, "equal_relaxation_times": {"field along a": 8.1, "field along b": -1.14, "field along c": 8.53, "mean": 5.16}}, "HSE06": {"equal_mean_free_paths": {"field along a": 10.2, "field along b": 0.034, "field along c": 8.25, "mean": 6.15}, "equal_relaxation_times": {"field along a": 8.64, "field along b": -0.9, "field along c": 8.07, "mean": 5.27}}, "r²SCAN with spin–orbit coupling": {"equal_mean_free_paths": {"field along a": 9.59, "field along b": -0.032, "field along c": 7.77, "mean": 5.78}, "equal_relaxation_times": {"field along a": 8.06, "field along b": -1.12, "field along c": 8.45, "mean": 5.13}}}, "its_mean_for_equal_paths": {"sign": "All 5 methods with a value have it positive, though they share that assumption.", "range_across_methods_1e-10_m3_C": 0.49, "as_percent_of_their_mean_size": 8.3}, "from_that_mean": {"r²SCAN": {"sign": "as of holes", "Hall_density_1e22_per_cm3": 1.08, "Hall_density_per_atom": 0.168, "Hall_mobility_for_each_nm_of_path_cm2_V_s": 2.51}, "PBEsol": {"sign": "as of holes", "Hall_density_1e22_per_cm3": 1.1, "Hall_density_per_atom": 0.171, "Hall_mobility_for_each_nm_of_path_cm2_V_s": 2.45}, "LAK": {"sign": "as of holes", "Hall_density_1e22_per_cm3": 1.02, "Hall_density_per_atom": 0.158, "Hall_mobility_for_each_nm_of_path_cm2_V_s": 2.7}, "HSE06": {"sign": "as of holes", "Hall_density_1e22_per_cm3": 1.01, "Hall_density_per_atom": 0.157, "Hall_mobility_for_each_nm_of_path_cm2_V_s": 2.67}, "r²SCAN with spin–orbit coupling": {"sign": "as of holes", "Hall_density_1e22_per_cm3": 1.08, "Hall_density_per_atom": 0.168, "Hall_mobility_for_each_nm_of_path_cm2_V_s": 2.4}}, "by_band_in_r²SCAN_for_equal_paths": {"about": "The bands near the Fermi level, upwards in energy, but for those with next to no part. Two that a screw axis sticks together on a face of the zone count as one.", "bands": [{"percent_of_the_conductivity": 24.4, "part_of_the_mean_Hall_coefficient_1e-10_m3_C": 3.5}, {"percent_of_the_conductivity": 75.6, "part_of_the_mean_Hall_coefficient_1e-10_m3_C": 2.27}]}, "magnetoresistance": {"about": "The rise of the resistivity in a field, in % and to no finer than 0.001, for equal paths. It depends only on the field times the path. A mean is over fields and currents along x, y and z. These values have no lab check.", "transverse_mean": {"r²SCAN": {"100 T nm": 3.4, "1000 T nm": 90.0}, "PBEsol": {"100 T nm": 3.5, "1000 T nm": 92.0}, "LAK": {"100 T nm": 3.4, "1000 T nm": 90.0}, "HSE06": {"100 T nm": 3.4, "1000 T nm": 88.0}, "r²SCAN with spin–orbit coupling": {"100 T nm": 2.9, "1000 T nm": 87.0}}, "longitudinal_mean": {"r²SCAN": {"100 T nm": 1.5, "1000 T nm": 22.0}, "PBEsol": {"100 T nm": 1.5, "1000 T nm": 22.0}, "LAK": {"100 T nm": 1.6, "1000 T nm": 22.0}, "HSE06": {"100 T nm": 1.5, "1000 T nm": 21.0}, "r²SCAN with spin–orbit coupling": {"100 T nm": 1.2, "1000 T nm": 21.0}}, "in_r²SCAN_at_100_T_nm": {"field along x": {"current along x": 1.1, "current along y": 5.3, "current along z": 1.5}, "field along y": {"current along x": 2.8, "current along y": 2.2, "current along z": 2.6}, "field along z": {"current along x": 2.5, "current along y": 5.8, "current along z": 1.2}}}, "Fermi_surface": {"r²SCAN": {"rho_lambda_1e-16_ohm_m2": {"along a": 16.2, "along b": 51.5, "along c": 20.2, "mean": 22.9}, "mean_speed_1e5_m_s": 5.91, "ballistic_conductance_1e15_S_m2": {"(001)": 0.364, "(100)": 0.417, "(010)": 0.176, "(110)": 0.416, "(101)": 0.353, "(011)": 0.364, "(111)": 0.352}}, "PBEsol": {"rho_lambda_1e-16_ohm_m2": {"along a": 16.3, "along b": 51.9, "along c": 20.4, "mean": 23.1}, "mean_speed_1e5_m_s": 5.55, "ballistic_conductance_1e15_S_m2": {"(001)": 0.362, "(100)": 0.416, "(010)": 0.177, "(110)": 0.415, "(101)": 0.35, "(011)": 0.362, "(111)": 0.35}}, "LAK": {"rho_lambda_1e-16_ohm_m2": {"along a": 16.1, "along b": 51.5, "along c": 19.9, "mean": 22.8}, "mean_speed_1e5_m_s": 6.11, "ballistic_conductance_1e15_S_m2": {"(001)": 0.368, "(100)": 0.42, "(010)": 0.177, "(110)": 0.418, "(101)": 0.355, "(011)": 0.368, "(111)": 0.355}}, "HSE06": {"rho_lambda_1e-16_ohm_m2": {"along a": 16.1, "along b": 52.3, "along c": 20.4, "mean": 23.1}, "mean_speed_1e5_m_s": 6.97, "ballistic_conductance_1e15_S_m2": {"(001)": 0.361, "(100)": 0.418, "(010)": 0.174, "(110)": 0.417, "(101)": 0.349, "(011)": 0.361, "(111)": 0.349}}, "r²SCAN with spin–orbit coupling": {"rho_lambda_1e-16_ohm_m2": {"along a": 17.0, "along b": 55.3, "along c": 20.8, "mean": 24.0}, "mean_speed_1e5_m_s": 5.66, "ballistic_conductance_1e15_S_m2": {"(001)": 0.352, "(100)": 0.398, "(010)": 0.165, "(110)": 0.397, "(101)": 0.336, "(011)": 0.352, "(111)": 0.336}}}, "at_0_K": {"Hall_coefficient_1e-10_m3_C": {"r²SCAN": {"equal_mean_free_paths": {"field along a": 8.28, "field along b": 0.384, "field along c": 7.57, "mean": 5.41}, "equal_relaxation_times": {"field along a": 7.07, "field along b": -1.36, "field along c": 7.28, "mean": 4.33}}}, "largest_change_of_a_component_with_finer_meshes_and_sheets_in_r²SCAN": {"equal_mean_free_paths": {"1e-10_m3_C": 0.039, "percent_of_the_largest_component": 0.5}, "equal_relaxation_times": {"1e-10_m3_C": 0.024, "percent_of_the_largest_component": 0.3}}}, "copper_calculated_likewise": {"Hall_coefficient_at_295_K_1e-10_m3_C": {"with_the_phonons'_scattering": {"r²SCAN": -0.399, "PBEsol": -0.389, "RPBE": -0.477}, "equal_mean_free_paths": {"r²SCAN": -0.357, "PBEsol": -0.358, "LAK": -0.35, "HSE06": -0.375}, "equal_relaxation_times": {"r²SCAN": -0.452, "PBEsol": -0.453, "LAK": -0.444, "HSE06": -0.472}}, "transverse_magnetoresistance_at_100_T_nm_percent": {"r²SCAN": 0.027, "PBEsol": 0.027, "LAK": 0.027, "HSE06": 0.028}}, "structure_in_r²SCAN": {"conventional_cell": {"lengths_A": [3.6621, 32.5136, 3.6502], "angles_deg": [90.0, 90.0, 90.0]}, "primitive_vectors_A": [[1.8311, -16.2568, 0.0], [1.8311, 16.2568, 0.0], [0.0, 0.0, 3.6502]], "fractional_sites": [["Hf", 0.9532, 0.0468, 0.25], ["Hf", 0.0468, 0.9532, 0.75], ["Hf", 0.6764, 0.3236, 0.25], ["Hf", 0.3236, 0.6764, 0.75], ["Cu", 0.25, 0.75, 0.25], ["Cu", 0.75, 0.25, 0.75], ["Si", 0.7969, 0.2031, 0.25], ["Si", 0.2031, 0.7969, 0.75], ["Si", 0.524, 0.476, 0.25], ["Si", 0.476, 0.524, 0.75], ["Si", 0.3878, 0.6122, 0.25], ["Si", 0.6122, 0.3878, 0.75], ["Si", 0.1124, 0.8876, 0.25], ["Si", 0.8876, 0.1124, 0.75]]}, "notes_on_the_results": {"doubts": ["In HSE06 the program warned of a possible lower state, with a gap or unpaired spins, though true metals can get that warning too. None was searched for.", "For a field along at least one axis, the Hall coefficient's sign depends on the scattering.", "In r²SCAN its ρλ differs 3.2-fold between directions, so a polycrystal's Hall coefficient can lie far from this mean."]}, "run_times": ["r²SCAN relaxation of the crystal, with a search for lower electronic states, in our DFT code (14 atoms): 1,092 s on 32 vCPUs (Intel Xeon).", "r²SCAN Fermi sheets at 295 K, with their orbits in a magnetic field, in our DFT code, in which at least one calculation stopped for want of memory: 224 s on 16 vCPUs (AMD EPYC 9R45).", "r²SCAN Fermi sheets at 295 K, with their orbits in a magnetic field, in our DFT code (14 atoms): 305 s on 16 vCPUs (Intel Xeon).", "r²SCAN Fermi sheets at 0 K, with their orbits in a magnetic field, in our DFT code, 2 runs (14 atoms): 202 to 322 s each on 16 vCPUs (Intel Xeon).", "PBEsol Fermi sheets at 295 K, with their orbits in a magnetic field, in our DFT code, in which at least one calculation stopped for want of memory: 605 s on 16 vCPUs (AMD EPYC 9755).", "PBEsol Fermi sheets at 295 K, with their orbits in a magnetic field, in our DFT code (14 atoms): 193 s on 16 vCPUs (AMD EPYC 9755).", "LAK Fermi sheets at 295 K, with their orbits in a magnetic field, in our DFT code, in which at least one calculation stopped for want of memory: 588 s on 16 vCPUs (Intel Xeon).", "LAK Fermi sheets at 295 K, with their orbits in a magnetic field, in our DFT code (14 atoms): 155 s on 16 vCPUs (AMD EPYC).", "HSE06 Fermi sheets at 295 K, with their orbits in a magnetic field, in our DFT code, in which at least one calculation stopped for want of memory: 1,145 s on 16 vCPUs (AMD EPYC).", "HSE06 Fermi sheets at 295 K, with their orbits in a magnetic field, in our DFT code (14 atoms): 320 s on 16 vCPUs (AMD EPYC).", "r²SCAN with spin–orbit coupling Fermi sheets at 295 K, with their orbits in a magnetic field, in our DFT code, in which at least one calculation stopped for want of memory, 2 runs: 247 to 311 s each on 16 vCPUs (AMD EPYC, Intel Xeon).", "r²SCAN with spin–orbit coupling Fermi sheets at 295 K, with their orbits in a magnetic field, in our DFT code (14 atoms): 331 s on 32 vCPUs (AMD EPYC 9755).", "r²SCAN Fermi sheets at 295 K, for the sum over their triangles, in our DFT code (14 atoms): 643 s on 16 vCPUs (AMD EPYC).", "PBEsol Fermi sheets at 295 K, for the sum over their triangles, in our DFT code (14 atoms): 83 s on 16 vCPUs (AMD EPYC).", "LAK Fermi sheets at 295 K, for the sum over their triangles, in our DFT code (14 atoms): 273 s on 16 vCPUs (Intel Xeon).", "HSE06 Fermi sheets at 295 K, for the sum over their triangles, in our DFT code (14 atoms): 1,173 s on 16 vCPUs (Intel Xeon).", "r²SCAN with spin–orbit coupling Fermi sheets at 295 K, for the sum over their triangles, in our DFT code, in which at least one calculation stopped for want of memory: 727 s on 16 vCPUs (Intel Xeon).", "r²SCAN with spin–orbit coupling Fermi sheets at 295 K, for the sum over their triangles, in our DFT code (14 atoms): 410 s on 32 vCPUs (Intel Xeon)."]}